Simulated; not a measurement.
{"formula": "Hf4MnN2", "space_group": "Cmcm", "property": "relaxed structure and formation energy", "method": {"name": "r²SCAN", "program": "dft", "known_error": "On magnetic metals in our tests, it missed measured formation enthalpies by 0.08 eV per atom and volumes by 2% on average. Its competing phases and elements may have used any of our builds. Put on one zero, their energies agreed within 0.13 meV per atom in nine of ten, but about one magnetic run in fifty ended in another state."}, "notes": ["A learned potential took the relaxation's first steps, and DFT finished it. No distortion of lower symmetry was looked for, except any that an order of spins or orbitals brings, so the crystal may be unstable against one.", "The values with spin–orbit coupling rest on a further run, with no atom moved and the spins started along c. All the others leave it out.", "The hull is built from a list of measured and predicted phases of these elements, in the same method. Most of those were relaxed by a learned potential and then loosely by DFT, which in a few left the potential's cell as it was.", "In our tests the cohesive energies of 22 transition metals missed by 0.4 eV per atom on average, and a compound carries its elements' errors in proportion.", "The states at the Fermi level are averaged over about 0.1 eV.", "A label such as Hf1 counts that element's sites, in the structure's order.", "The formation energy is relative to hcp Hf, antiferromagnetic δ-Mn (lower in r²SCAN than its usual form) and N₂ molecules.", "Our list of phases has no other structure of this formula, so none was compared.", "r²SCAN can give a metal moments that are too large, or that the real one lacks, and can choose the wrong order."], "structure": {"cell": {"a": 3.259, "b": 11.016, "c": 11.483}, "sites": [["Hf", "4a", 0, 0, 0], ["Hf", "4c", 0, 0.4262, 0.25], ["Hf", "8f", 0, 0.268, 0.6119], ["Mn", "4c", 0, 0.1063, 0.25], ["N", "8f", 0, 0.3656, 0.0573]], "relaxed_in": "r²SCAN", "before_relaxation": {"source": "a calculated one from the Alexandria database", "space_group": "Cmcm", "cell": {"a": 3.255, "b": 10.942, "c": 11.505}, "sites": [["Hf", "4a", 0, 0, 0], ["Hf", "4c", 0, 0.4315, 0.25], ["Hf", "8f", 0, 0.2714, 0.6127], ["Mn", "4c", 0, 0.1079, 0.25], ["N", "8f", 0, 0.3668, 0.0574]]}}, "values": {"formation_energy_eV_per_atom": -1.137, "energy_above_hull_meV_per_atom": 62, "cohesive_energy_eV_per_atom": 6.6, "band_gap_eV": 0.0, "states_at_fermi_level_per_eV_per_atom": 0.39, "unenhanced_sommerfeld_coefficient_mJ_per_K2_per_mol_of_atoms": 0.91, "density_g_per_cm3": 12.84, "volume_Å3_per_atom": 14.72, "magnetic_order": "antiferromagnetic", "kind_of_order_is_decided_in_this_method": true, "net_moment_μB_per_formula_unit": 0.0, "formation_energy_with_spin_orbit_eV_per_atom": -1.138, "band_gap_with_spin_orbit_eV": 0.0, "states_at_fermi_level_with_spin_orbit_per_eV_per_atom": 0.4, "dimensions_of_bonding": 3, "is_polar": false, "nearest_neighbours_Å": {"Hf–N": 2.22, "Hf–Mn": 2.57}, "neighbours": {"Hf1": "4 N at 2.30 Å, 2 Mn at 3.10 Å and 12 Hf at 3.22 to 3.40 Å", "Hf2": "2 N at 2.31 Å (146° apart), 2 Mn at 2.57 Å and 10 Hf (4 at 3.12, 2 at 3.26 and 4 at 3.40 Å)", "Hf3": "3 N (1 at 2.22 and 2 at 2.28 Å), 2 Mn at 2.66 Å and 10 Hf at 3.07 to 3.29 Å", "Mn": "8 Hf (2 at 2.57, 4 at 2.66 and 2 at 3.10 Å)", "N": "6 Hf at 2.22 to 2.31 Å [NHf₆ octahedron, angles 86 to 95°]"}, "shortest_distances_of_other_pairs_Å": {"Mn–Mn": 3.26}, "lowest_mixture_of_other_formulas": [{"formula": "Hf3N2", "space_group": "R-3m", "share_of_atoms": 0.595, "formation_energy_eV_per_atom": -1.608, "structure_is_from": "the Materials Project"}, {"formula": "HfMn2", "space_group": "P6_3/mmc", "share_of_atoms": 0.214, "formation_energy_eV_per_atom": -0.192, "structure_is_from": "the Materials Project"}, {"formula": "Hf3N", "space_group": "P6_322", "share_of_atoms": 0.191, "formation_energy_eV_per_atom": -1.051, "structure_is_from": "Alexandria"}], "energy_above_that_mixture_meV_per_atom": 62}, "notes_on_the_results": {"notes": ["Through its 4 N, Hf1 shares edges with 4 Hf, and corners with 12 Hf (Hf–N–Hf 94 to 179°). Through its 2 N, Hf2 shares corners with 10 Hf (Hf–N–Hf 86 to 168°). Through its 3 N, Hf3 shares edges with 3 Hf, and corners with 9 Hf (Hf–N–Hf 86 to 179°). That count leaves out Mn.", "The relaxed crystal is itself among the listed phases, one from Alexandria."]}, "run_times": {"relaxation_and_ground_state": ["The learned potential PET-OMat, first guess at the structure, which DFT may not use (14 atoms): 11 s on 4 vCPUs (AMD EPYC).", "r²SCAN single point, 9 runs: from 20 s (14 atoms, 48 k-points, spin-polarised) to 15 min (28 atoms, 240 k-points, spin-polarised) on 4 vCPUs, summing to 26 min.", "r²SCAN single point, 25 runs (spin-polarised): from 9 s (14 atoms, 240 k-points, light settings) to 3.0 min (56 atoms, 72 k-points, light settings) on 16 vCPUs, summing to 20 min.", "r²SCAN relaxation (14 atoms, 192 k-points, spin-polarised, 6 steps): 2.5 min on 4 vCPUs (Intel Xeon 6975P-C).", "r²SCAN relaxation, 2 runs (spin-polarised): 5 s (14 atoms, 192 k-points, 6 steps) and 10 s (28 atoms, 80 k-points, 9 steps) on one H100 GPU.", "r²SCAN relaxation, 7 runs (spin-polarised): from 23 s (14 atoms, 192 k-points, 5 steps) to 2.4 min (28 atoms, 100 k-points, 6 steps) on 16 vCPUs, summing to 8.4 min.", "r²SCAN single point with band energies (14 atoms, 450 k-points, bands at 206 k-points, spin-polarised): 54 s on 16 vCPUs (AMD EPYC).", "r²SCAN single point with density of states (14 atoms, 96 k-points, 768-point k-mesh for the density of states, spin-polarised): 27 s on 16 vCPUs (AMD EPYC).", "r²SCAN+SOC single point with density of states (14 atoms, 96 k-points, 768-point k-mesh for the density of states): 1.7 min on 16 vCPUs (AMD EPYC).", "Together these used 10 vCPU-hours and 15 s of an H100."]}}